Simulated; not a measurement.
{"formula": "Y4Se3S", "space_group": "Cmmm", "property": "Bader charges", "method": {"name": "r²SCAN, with Bader's analysis of the density", "program": "our DFT code", "known_error": "In our tests on over 100 crystals, our DFT code's and VASP's mean charges of an element differed by 0.01 e in the median, and by about 0.3 e at most, in perchlorates, where our DFT code's match a calculation with all the electrons."}, "notes": ["Sites are numbered by element in the order of the structure's list, and are given only where an element's atoms differ by 0.05 e or more.", "A Bader charge is not an oxidation state: in a salt it's usually smaller, and in an alloy it also counts how the atoms share the space.", "Our own script averages the atoms' charges, and gives any maximum of the density on a bond between two like atoms of a non-metal or metalloid to those atoms.", "Electrons between the atoms, as in an electride, count as an atom's unless the density has a maximum there."], "values": {"mean_charges_e": {"Y": 1.69, "Se": -1.61, "S": -1.91}, "charges_of_unlike_sites_e": {"Se1": -1.54, "Se2": -1.65}, "mean_basin_volumes_Å3": {"Y": 16.0, "Se": 31.6, "S": 27.5}}, "structure": {"cell": {"a": 8.084, "b": 11.429, "c": 4.032}, "sites": [["Y", "4g", 0.2279, 0, 0], ["Y", "4j", 0, 0.2371, 0.5], ["Se", "2c", 0.5, 0, 0.5], ["Se", "4e", 0.25, 0.25, 0], ["S", "2d", 0, 0, 0.5]], "relaxed_in": "r²SCAN", "starting_structure": "a calculated one from the Alexandria database"}, "ground_state": {"method": "r²SCAN", "program": "our DFT code", "energy_above_hull_meV_per_atom": 5, "magnetic_order": "none"}, "run_times": {"this_property": ["Our DFT code, r²SCAN single point with Bader charges (8 atoms, 432 k-points): 24 s on 4 vCPUs (AMD EPYC)."]}}